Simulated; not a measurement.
{"formula": "WCo3", "space_group": "I4/mmm", "property": "magnetocrystalline anisotropy and orbital moments", "method": {"name": "r²SCAN with spin–orbit coupling, in the projected form, by second variation, summed by tetrahedra", "program": "dft", "known_error": "On 20 ferromagnetic metals in our tests, given their measured structures and orders, it had the measured easy direction for 16 and the anisotropy constant within a factor of two for 10, but another order can reverse its sign. r²SCAN has no unique form for spins that can tilt. On 60 random magnets with small cells, in the DFT code but with smearing, older PAW data and coarser k-meshes, the spin–orbit part in its multicollinear form, which we trust less, differed from the projected form's by a median of 21%, and had the other sign for 6. In the projected form, second variation came within 10% of self-consistent runs for 56 of the 58 of those that had both."}, "notes": ["With so heavy an element, second variation can be a third off a self-consistent result.", "The anisotropy is for 0 K, and includes the dipolar energy. We haven't tested the orbital moments against measurements.", "The remaining notes are on the crystal's structure and ground state.", "r²SCAN puts the magnetic metals Cr, Fe and Co too low in energy beside many of their compounds, so one that has been made can seem unstable, most of all where that element is among its competing phases.", "r²SCAN can give a metal moments that are too large, or that the real one lacks, and can choose the wrong order."], "values": {"anisotropy_constant_MJ_per_m3": -1.15, "anisotropy_energy_meV_per_magnetic_atom": -0.16, "easy_plane_at_right_angles_to": "c", "direction_is_clear_of_the_k_point_error": true, "orbital_moments_μB": {"spins along c": {"W": 0.023, "Co2": 0.028, "Co3": 0.078}, "spins along a": {"W": 0.009, "Co2": 0.038, "Co3": 0.051}}}, "structure": {"cell": {"a": 3.592, "c": 14.222}, "sites": [["W", "4e", 0, 0, 0.1262], ["Co", "4c", 0, 0.5, 0], ["Co", "4d", 0, 0.5, 0.25], ["Co", "4e", 0, 0, 0.3779]], "relaxed_in": "r²SCAN", "starting_structure": "a calculated one from the Alexandria database"}, "ground_state": {"method": "r²SCAN", "program": "dft", "energy_above_hull_meV_per_atom": 140, "magnetic_order": "antiferromagnetic"}, "notes_on_the_results": {"notes": ["In the calculated order, spins are parallel out to 2.56 Å, and opposed in all of the Co3–Co3 pairs at 3.47 Å and in none of the Co2–Co2 pairs at 3.59 Å. An element's sites are numbered as they come in the structure. The real crystal's pattern can be another.", "Spin–orbit coupling is added to the collinear state by second variation. In r²SCAN the spin moments within atomic spheres are W ±0.13, Co2 ±0.89, Co3 ±1.32 μB.", "The spins lie in the plane at right angles to c. Along c they cost 0.165 meV per magnetic atom more, so K = −1.15 MJ/m³, to within about 0.18 from the k-points and how they are summed.", "In meV per magnetic atom, the energy along a less that along c is made of −0.098 from spin–orbit coupling in second variation with smearing, −0.053 from removing the smearing and −0.014 from the dipolar fields between the atoms (without a sample's shape). Half the change in each element's spin–orbit energy is W +0.005, Co −0.027. That splits what two elements cause together equally between them, and would add up to the first part if second order were exact. Here the shares add up to −0.022, which is far from it, so they are at best a rough guide to which element causes the anisotropy.", "Orbital moments are means over a site's atoms, projected on orthogonalised (Löwdin) atomic orbitals, in second variation, and positive where parallel to the atom's spin.", "The dipolar part is summed over the spin density of the run without spin–orbit coupling. It leaves out each atom's field on itself, taking an atom to be all the points that lie nearest to it.", "In its projected form, r²SCAN sees the spin density only along the direction that is being tested, so a tilt of the spins away from that direction has no exchange field.", "By the DFT code's own check, second variation's spin–orbit part may be off even in sign, through terms of higher order in the coupling or too coarse a k-mesh.", "The finest k-mesh has 9,801 points. The directions' energies are summed on it by tetrahedra, which have no smearing but converge more slowly with the k-mesh. The density, the spin and orbital moments and the elements' shares have a Gaussian smearing of 0.1 eV. The PAW data and the cutoff, of 561 eV, are the defaults of the DFT code.", "The remaining notes are on the crystal's structure and ground state.", "Another structure of this formula, a measured one (COD 1524836) in space group P6_3/mmc, lies 52 meV per atom below the crystal."]}, "run_times": {"this_property": ["r²SCAN single point (16 atoms, 363 k-points, spin-polarised): 26 s on 8 vCPUs (Intel Xeon).", "NumPy and SciPy, dipolar sum over the spin density: 5 s on 8 vCPUs (Intel Xeon).", "r²SCAN single point with force-theorem magnetic anisotropy, continued from the converged state, 2 runs (16 atoms, 363 k-points, spin-polarised): 5.4 min (2,904-point k-mesh for the non-self-consistent bands) and 9.5 min (9,801-point k-mesh for the non-self-consistent bands) on 8 vCPUs (Intel Xeon).", "Together these used 2.1 vCPU-hours."]}}